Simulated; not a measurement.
{"material": "amorphous Zn₄₉In₃₅Ga₁₆ oxide", "nominal_atomic_percent": {"Ga": 7.1, "In": 15.52, "O": 55.65, "Zn": 21.73}, "how_its_cells_were_made": "The learned potential PET-MAD-S 1.6 cooled 6 melts of about 97 atoms (starting temperature 2800 to 3300 K) at 61 to 73 K/ps, with its pressure corrected to DFT's, to 45% of their starting temperature, and then to 300 K in a few ps. VASP, in r²SCAN+rVV10 without spin, then relaxed each glass's atoms and volume at 0 K. Springs kept the hot anions from pairing. So fast a quench leaves more disorder than a real glass has, and the composition may really crystallise or unmix.", "cell": "Number 6 of 6. One cell's values scatter about the glass's.", "atoms_in_the_cell": {"Ga": 7, "In": 15, "O": 54, "Zn": 21}, "structure": {"method": "A learned potential's quench, last relaxed in r²SCAN+rVV10 by our DFT code.", "cubic_cell_side_angstrom": 10.732, "positions_angstrom": {"Ga": [[9.2, 1.83, 7.5], [10.25, 1.81, 10.4], [3.53, 3.81, 10.22], [0.37, 7.76, 3.18], [7.54, 7.16, 7.5], [9.8, 10.08, 1.15], [4.47, 2.72, 2.49]], "In": [[3.83, 1.61, 7.32], [1.54, 2.09, 2.35], [9.27, 9.62, 6.1], [3.74, 10.51, 3.74], [1.08, 10.01, 8.76], [8.47, 6.23, 1.37], [6.25, 5.17, 3.48], [9.0, 2.45, 2.66], [2.16, 8.97, 0.92], [6.41, 10.69, 1.22], [6.78, 3.08, 0.68], [6.39, 8.74, 4.53], [10.48, 6.97, 8.92], [5.36, 7.73, 1.52], [2.76, 6.64, 9.6]], "O": [[0.12, 4.54, 5.47], [0.07, 8.58, 1.53], [10.5, 8.87, 4.55], [7.13, 3.89, 9.54], [8.92, 6.1, 8.01], [1.23, 8.13, 9.79], [8.11, 9.63, 0.64], [5.88, 1.35, 10.45], [4.57, 6.3, 3.0], [3.49, 2.28, 9.3], [3.38, 7.3, 0.8], [3.91, 7.85, 8.2], [4.32, 8.58, 5.17], [7.13, 7.23, 3.11], [1.06, 2.46, 0.37], [7.9, 0.69, 8.17], [5.5, 9.54, 2.81], [9.82, 5.57, 10.6], [5.2, 3.45, 4.1], [3.56, 1.18, 1.97], [2.45, 2.92, 6.39], [3.25, 5.56, 5.79], [7.68, 4.37, 2.12], [6.68, 6.59, 0.34], [4.76, 3.79, 0.97], [1.75, 6.53, 3.37], [2.22, 9.28, 3.0], [2.35, 10.52, 10.36], [2.23, 10.69, 7.14], [5.07, 9.42, 0.2], [9.8, 6.39, 3.06], [7.5, 5.1, 5.13], [2.81, 3.71, 3.01], [5.75, 2.49, 7.07], [1.84, 1.05, 4.18], [6.34, 1.73, 2.41], [2.25, 4.93, 0.28], [8.4, 3.41, 7.12], [10.33, 0.62, 2.39], [7.13, 8.6, 8.52], [1.34, 5.8, 8.27], [8.69, 2.06, 0.65], [7.45, 10.4, 5.28], [10.16, 2.71, 8.83], [10.24, 0.78, 6.43], [8.29, 2.33, 4.52], [10.72, 3.63, 2.49], [6.19, 5.9, 7.53], [10.03, 8.98, 7.98], [10.23, 10.71, 10.12], [4.92, 10.55, 7.86], [4.8, 0.83, 5.16], [7.96, 7.86, 5.83], [4.23, 5.17, 9.14]], "Zn": [[1.51, 4.71, 6.76], [4.29, 6.15, 7.26], [3.42, 3.8, 4.91], [0.43, 4.35, 0.57], [3.02, 5.56, 1.99], [6.4, 0.3, 6.75], [5.32, 9.01, 9.09], [9.1, 3.87, 5.38], [6.53, 2.08, 8.79], [6.64, 4.16, 6.69], [6.1, 5.56, 9.56], [8.44, 9.83, 9.28], [1.26, 1.42, 6.0], [3.93, 0.81, 10.55], [8.59, 6.61, 4.51], [8.94, 4.34, 8.88], [6.42, 1.77, 4.48], [0.59, 4.98, 3.71], [0.64, 10.37, 3.77], [3.68, 9.32, 6.87], [3.36, 7.02, 4.45]]}}, "density": {"method": "The volume that VASP's r²SCAN+rVV10 gave after the learned potential's quench.", "known_error": "It was 4% from the measured density (root mean square) in 45 oxide glasses and dense films.", "g_per_cm3": 5.97}, "thermal_conductivity": {"method": "Calculated by the harmonic theory of Allen and Feldman, in r²SCAN+rVV10 without spin, by our plane-wave PAW DFT code. That relaxed the cell's atoms again at its volume, to 0.003 eV/Å, and found its force constants by perturbation theory, at 500 eV and Γ. They were interpolated to 4×4×4 wavevectors, with the long-ranged forces of the Born charges. A mode's diffusivity sums its couplings to the others by the heat flux, and we gave that sum's delta function a Gaussian's standard deviation of 0.98 meV, which is four spacings of the lower half of the modes. The modes have Bose–Einstein statistics, and the structure is frozen at every temperature. Anharmonicity, the long free paths of sound waves, any electrons' heat and a film's interfaces are left out.", "known_error": "It usually reads low, and it failed its check on films. For about 55 bulk oxide glasses at room temperature, it gave a median 0.8 of the measured value, and 0.65 to 1.1 for eight in ten. About a quarter of those were measured as diffusivities, which we multiplied by our own heat capacities. For 19 oxide and nitride films the median was 0.8 too, but that range was 0.5 to 1.6, and it predicted the changes between one laboratory's films no better than assuming none. In–Zn and In–Ga–Zn oxides read 0.45 to 0.75, and no oxide of Hf or Zr could be checked. Other temperatures are nearly unchecked, and the cold values can be much lower still, as Si₃N₄'s was at 100 K.", "at_300_k_w_per_m_k": 0.753, "along_x_y_and_z_at_300_k_w_per_m_k": [0.77, 0.771, 0.717], "by_temperature_w_per_m_k": {"100 K": 0.453, "150 K": 0.577, "200 K": 0.659, "250 K": 0.714, "300 K": 0.753, "400 K": 0.798, "500 K": 0.823, "600 K": 0.837}}, "dielectric_response": {"method": "Perturbation theory in r²SCAN+rVV10 by our DFT code, on a shifted 2×2×2 mesh, with the ions' part from the harmonic modes at Γ. One soft mode can dominate that part in a cell.", "known_error": "These weren't themselves checked against measurements. In 356 oxide cells both constants were a median 2% above those of a method in VASP, whose static constant erred by about 25% against measured oxides. That one was 1.6 to 1.8 times too high for five of nine films with much La or Zr, and only 0.4 to 0.6 of the four highest measured constants, those of Nb₂O₅, SrTa₂O₆, LaLuO₃ and a bismuth borate.", "electronic_dielectric_constant": 4.22, "static_dielectric_constant": 13.8, "mean_born_charges_e": {"Ga": 2.82, "In": 3.15, "O": -2.07, "Zn": 2.13}}, "run_times": ["r²SCAN+rVV10 relaxation, perturbation theory with a field and Allen–Feldman sums in our DFT code (97 atoms): 690 s on 16 vCPUs (AMD EPYC)."]}